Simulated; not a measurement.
{"formula": "BaCu2Sb3", "space_group": "I4/mmm", "property": "Mössbauer parameters", "of": {"nucleus": "121Sb"}, "method": {"name": "r²SCAN+rVV10", "program": "dft", "known_error": "In our tests its isomer shifts missed 16 measured ones by 0.5 mm/s on average, and its quadrupole couplings missed 83 measured ones of various elements, three of them Sb's, by 10% in the median."}, "notes": ["The parameters are for atoms at rest. Velocities are for the γ ray of 37.13 keV. The coupling is eQVzz, for the ground level's tabulated quadrupole moment Q of −543 mb (Stone, IAEA, INDC(NDS)-0833, 2021). A site's number counts its element's sites in the structure's order.", "The isomer shift is against InSb, from the density at the nucleus by a straight line that is fitted to the measured shifts of 16 sites. In our tests that line put InSb itself at +0.47 mm/s, and not at zero. How well it ranks similar crystals hasn't been tested.", "Spin–orbit coupling is left out, which can move the gradients at and beside Sb. In our tests it moved some heavy elements' by next to nothing, and Bi's in Bi₂Se₃ by over half.", "Where the asymmetry is near 1, the signs and Vzz's axis say little."], "caution": "Some of these results are doubtful; see the notes after them.", "values": {"sites": {"Sb1": {"isomer_shift_mm_per_s": 1.49, "quadrupole_coupling_mm_per_s": -2.4, "Vzz_1e21_V_per_m2": 5.48, "asymmetry": 0, "Vzz_axis": "along c (towards a neighbouring Cu)"}, "Sb2": {"isomer_shift_mm_per_s": -1.66, "quadrupole_coupling_mm_per_s": -1.52, "Vzz_1e21_V_per_m2": 3.47, "asymmetry": 0.85, "Vzz_axis": "along c (towards a neighbouring Sb)"}}, "mean_isomer_shift_mm_per_s": -0.61}, "structure": {"cell": {"a": 4.762, "c": 26.041}, "sites": [["Ba", "4e", 0, 0, 0.1558], ["Cu", "4d", 0, 0.5, 0.25], ["Cu", "4e", 0, 0, 0.4007], ["Sb", "4e", 0, 0, 0.3011], ["Sb", "8g", 0, 0.5, 0.054]], "relaxed_in": "r²SCAN+rVV10", "starting_structure": "a calculated one from the Alexandria database"}, "ground_state": {"method": "r²SCAN+rVV10", "program": "dft", "energy_above_hull_meV_per_atom": 78, "magnetic_order": "none"}, "notes_on_the_results": {"notes": ["At Sb1, a coarser mesh of k-points changes the quadrupole coupling by 0.13 mm/s.", "At Sb2, a coarser mesh of k-points changes the quadrupole coupling by 0.24 mm/s.", "By Löwdin's projections, Sb1's valence shell holds 1.57 s and 3.99 p electrons, of which the p orbital along the axis of Vzz holds 1.31 electrons, and the two across it 1.34 each on average; Sb2's valence shell holds 1.71 s and 3.38 p electrons, of which the p orbital along the axis of Vzz holds 1.05 electrons, and the two across it 1.16 each on average. These counts move charge from anions to cations, so they compare only between sites with like neighbours, and to about 0.03 electron. In our tests an imbalance of under 0.2 electron followed the gradient poorly. In a few test crystals an s electron was worth about −19 mm/s of shift, and a p electron +1."]}, "run_times": {"this_property": ["r²SCAN+rVV10 single point with electric field gradients (12 atoms, 675 k-points): 21 s on 16 vCPUs (Intel Xeon).", "r²SCAN+rVV10 single point with electric field gradients (12 atoms, 288 k-points): 75 s on 4 vCPUs (Intel Xeon).", "r²SCAN+rVV10 single point (12 atoms, 288 k-points): 63 s on 4 vCPUs (Intel Xeon).", "Together these used 15 vCPU-minutes."]}}